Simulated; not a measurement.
{"formula": "Rb2S2", "space_group": "P-62m", "property": "large polarons", "method": {"name": "r²SCAN+rVV10, by Fröhlich's model and Feynman's solution of it, from the band masses, the Born charges and the vibrations at Γ, with the response to a field in r²SCAN", "program": "dft", "known_error": "In our tests on six simple semiconductors and halides, the electrons' coupling lay within 20% of the value that follows from measurements in five (listed by Devreese, arXiv:cond-mat/0004497) and was half of it in CuCl (whose measured phonon we took from memory), and holes, edges of d or f bands and compounds of Pb, Bi or Po weren't tested."}, "notes": ["Masses are in electron masses, at the polar phonons' energy from each band edge, and α is the Fröhlich coupling. The model leaves out short-range forces, which can trap a carrier whatever its α.", "The remaining notes are on the crystal's structure and ground state.", "The gap in r²SCAN+rVV10 is typically 20 to 30% too narrow, by our tests."], "caution": "Some of these results are doubtful; see the notes after them.", "values": {"electron_frohlich_coupling": 2.96, "electron_polaron_binding_meV": 66, "electron_polaron_mass_m_e": 1.2, "hole_frohlich_coupling": 6.45, "hole_polaron_binding_meV": null, "hole_polaron_mass_m_e": null, "mean_longitudinal_polar_phonon_meV": 21}, "structure": {"cell": {"a": 8.855, "c": 5.981}, "sites": [["Rb", "3f", 0.3054, 0, 0], ["Rb", "3g", 0.6408, 0, 0.5], ["S", "2e", 0, 0, 0.3228], ["S", "4h", "1/3", "2/3", 0.1786]], "relaxed_in": "r²SCAN+rVV10", "starting_structure": "a calculated one from the Materials Project"}, "ground_state": {"method": "r²SCAN+rVV10", "program": "dft", "energy_above_hull_meV_per_atom": 0, "magnetic_order": "none"}, "notes_on_the_results": {"notes": ["ε∞ is 2.98 and ε₀ is 5.27, and 1/ε∞ − 1/ε₀, as a mean over directions, is 0.145. The longitudinal polar modes that screen most lie between 16 and 24 meV.", "Electrons, at A: the conductivity mass is 0.52, and α uses ⟨√m⟩² = 0.64. Summed over the polar modes, α is 2.96, and with a mean phonon of 21 meV the length √(ħ/2mω) is 16.8 Å. The polaron is bound by 65.6 meV, and its mass is 1.2. With the band's anisotropy, the coupling is taken to add to the polaron's mass as α = 3.75 would in a round band. By direction and band, the masses run from about 0.24 to 1.3 or more, so one mass stands for them only roughly.", "Holes, at Γ: the conductivity mass is 2.6, and α uses ⟨√m⟩² = 3.0, over 2 bands. Summed over the polar modes, α is 6.45, and with a mean phonon of 21 meV the length √(ħ/2mω) is 7.7 Å. The polaron is bound by 156 meV, and its mass is 130. With the band's anisotropy, the coupling is taken to add to the polaron's mass as α = 8.62 would in a round band. The bands' mixing, which is left out, would make the polaron heavier. By direction and band, the masses run from about 1.2 to 10 or more, so one mass stands for them only roughly. The polaron's binding and mass count as no value, since so strongly coupled a carrier may well trap itself and hop, which a large polaron's model doesn't describe."]}, "run_times": {"this_property": ["r²SCAN+rVV10 finite-difference Γ-point phonons with their ground state (12 atoms, 45 k-points): 97 s on 4 vCPUs (Intel Xeon 6975P-C).", "r²SCAN DFPT permittivity and Born charges with their ground state (12 atoms, 45 k-points, further k-points of its own for the field's response): 17 s on 16 vCPUs (AMD EPYC).", "r²SCAN+rVV10 single point with band energies, 2 runs (12 atoms, 36 k-points, bands at 42 k-points): 10 to 11 s each on 16 vCPUs (AMD EPYC).", "Together these used 17 vCPU-minutes."]}}